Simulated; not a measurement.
{"reaction": "TaMeCl4 → TaCl4 + Me", "what": "Loss of Me from tetrachloro(methyl)tantalum as a radical, in the gas", "ligands": {"Me": "methyl"}, "about": "Each species is calculated as one uncharged molecule in vacuum, in its lowest form found, whatever its form in a real solid, liquid or vapour. Molecules are chosen to fill series, and some have never been made.", "series": ["Loss of X from TaCl4X as a radical, in the gas", "Loss of Me from TaMeZ4 as a radical, in the gas"], "method": {"program": "The DFT code, in Gaussian basis sets, with all electrons and scalar relativity (X2C).", "structures": "Shapes, conformers and spins were searched with the learned potential OrbMol-v2. The lowest few of each spin were then relaxed in PBE0-D3(BJ), which also gave the harmonic vibrations. That used x2c-TZVPPall on C and H, and the energies' basis on other atoms.", "energies": "Single points on those structures, each with a search for lower electronic states, in x2c-TZVPPall (quadruple zeta from K on) with added diffuse functions, and with no counterpoise correction. Open shells are unrestricted, and so is a singlet where that lowers it. Each species has the spin that is lowest in ωB97M-V, which is the main method. ωB97M(2) is a double hybrid. Its second-order term can fail badly for a partly filled d shell, above all in the first row.", "CCSD(T)": "On restricted Hartree–Fock orbitals, in x2c-TZVPPall, plus MP2's change on going to x2c-QZVPPall with added diffuse functions. Hf to Hg instead have cc-pwCVTZ-PP and cc-pwCVQZ-PP, with core potentials. The valence is correlated, with any shells just under it, and the rest is frozen. It isn't extrapolated to a complete basis.", "thermal_terms": "An ideal gas at 1 bar, of rigid rotors with PBE0-D3(BJ)'s unscaled harmonic vibrations. The entropy of modes under about 100 cm⁻¹ is damped by Grimme's formula. Only one conformer counts, so entropies and free energies of floppy molecules are rough. All the methods share these terms, and the spin–orbit shift.", "charges_and_bond_orders": "Intrinsic charges and spin populations come from the DFT code's own form of intrinsic atomic orbitals, and bond orders are Wiberg–Mayer indices in similar orbitals.", "spin_orbit_coupling": "Its shift is that of self-consistent two-component PBE0, in a triple-zeta basis with spin–orbit core potentials on heavy atoms. A light degenerate radical has its first-order lowering instead, and a free F, Cl or Br atom has its hydride's shift plus that lowering (an atom's from the DFT code's built-in PBE atom)."}, "check_against_measurements": "On 30 measured transition metals' bond enthalpies (nearly all to F, Cl or methyl, and none of them to Zr or Hf), ωB97M-V is off by a mean of 18 kJ/mol (4.8%), and passes the marks that were set beforehand. Its changes between like molecules are 23% off, and 47 of the 49 clear ones have the right sign. The other methods' mean errors are PBE0-D3(BJ) 3.7%, r²SCAN-D4 6.2%, ωB97M(2) 5.3%, CCSD(T) 3.8% on 25. CCSD(T)'s leaves out 1 case with a free Cu atom or opposed spins, withheld by a rule made after this check showed that such values can be far off.", "check_of_the_search": "Of 139 random reactions that were searched again, with 2.5 times the effort and other random starts, 0 of 263 species and 2 of 32 saddles came out over 4 kJ/mol lower. The largest fall in a barrier was 41 kJ/mol (13%). The reaction enthalpies moved by a mean of 0.1 kJ/mol (0.04%). That leaves out 1 whose repeat hadn't ended.", "products_less_reactants": {"enthalpy_at_298_K_kJ_per_mol": {"ωB97M-V": 221.3, "PBE0-D3(BJ)": 224.0, "r²SCAN-D4": 217.7, "ωB97M(2)": 232.6, "CCSD(T)": 226.0}, "agreement": "The 5 values agree on its sign. They span 15 kJ/mol, or 7% of ωB97M-V's.", "its_parts_kJ_per_mol": {"ωB97M-V electronic energy": 235.1, "spin–orbit shift": -2.3, "PBE0-D3(BJ) zero-point energy": -15.9, "heating to 298 K": 4.4}, "PBE0-D3(BJ)_entropy_at_298_K_J_per_mol_K": 158, "ωB97M-V_Gibbs_energy_at_1_bar_kJ_per_mol": {"298 K": 174, "500 K": 142, "700 K": 110}, "D3(BJ)_dispersion's_part_of_PBE0's_value_kJ_per_mol": 11.3}, "the_broken_bond_in_PBE0-D3(BJ)": {"ligand": "Me", "distances_Å": {"Ta–C": 2.13}, "bond_order": 0.95, "relaxed_force_constant_N_per_m": 212, "ligand's_intrinsic_charge_e": -0.22, "ligand's_Bader_charge_e": -0.34, "electronic_energy_to_part_the_unrelaxed_fragments_kJ_per_mol": 335, "their_relaxation_afterwards_kJ_per_mol": {"the rest": -66, "the ligand": -32}}, "ceilings_on_the_rate": {"method": "A rough ceiling, as no path was searched: the equilibrium constant, times the rate at which the two products would rejoin if every collision of hard spheres 5 Å across did so, and at most kT/h. A barrier to rejoining, a change of spin or the need to line up makes the real rate lower, perhaps by powers of ten. It's the forward rate alone, in the high-pressure limit, so a small molecule at a reactor's pressure can be far slower, and a surface far faster. The rates aren't checked against measurements, and an error of 10 kJ/mol changes one 8-fold at 300 °C. The methods share their entropies, whose error can be tenfold too, and isn't in the spread.", "200 °C": {"log10_of_the_rate_per_s": {"ωB97M-V": -6.1, "PBE0-D3(BJ)": -6.4, "r²SCAN-D4": -5.7, "ωB97M(2)": -7.4, "CCSD(T)": -6.6}, "spread_across_methods_in_powers_of_ten": 1.6, "in_ωB97M-V": {"set_by": "the products' parting", "ΔH_kJ_per_mol": 221, "log10_of_the_prefactor_of_exp(−ΔH/RT)_per_s": 18.2}}, "300 °C": {"log10_of_the_rate_per_s": {"ωB97M-V": -1.9, "PBE0-D3(BJ)": -2.2, "r²SCAN-D4": -1.6, "ωB97M(2)": -2.9, "CCSD(T)": -2.3}, "spread_across_methods_in_powers_of_ten": 1.4, "in_ωB97M-V": {"set_by": "the products' parting", "ΔH_kJ_per_mol": 220, "log10_of_the_prefactor_of_exp(−ΔH/RT)_per_s": 18.2}}, "400 °C": {"log10_of_the_rate_per_s": {"ωB97M-V": 1.1, "PBE0-D3(BJ)": 0.8, "r²SCAN-D4": 1.3, "ωB97M(2)": 0.2, "CCSD(T)": 0.7}, "spread_across_methods_in_powers_of_ten": 1.2, "in_ωB97M-V": {"set_by": "the products' parting", "ΔH_kJ_per_mol": 219, "log10_of_the_prefactor_of_exp(−ΔH/RT)_per_s": 18.1}}}, "species": [{"species": "TaMeCl4", "name": "tetrachloro(methyl)tantalum", "formula": "CH3Cl4Ta", "spin": "singlet", "starts_relaxed": {"by the learned potential": 16, "by DFT, until clearly higher": 1}, "in_PBE0-D3(BJ)": {"bonds_to_the_centre": [{"ligand": "Me", "count": 1, "distances_Å": {"Ta–C": 2.13}, "bond_order": 0.95, "relaxed_force_constant_N_per_m": 212, "ligand's_intrinsic_charge_e": -0.22}, {"ligand": "Cl", "count": 2, "distances_Å": {"Ta–Cl": 2.273}, "bond_order": 1.05, "relaxed_force_constant_N_per_m": 236, "ligand's_intrinsic_charge_e": -0.26}, {"ligand": "Cl", "count": 2, "distances_Å": {"Ta–Cl": 2.31}, "bond_order": 0.96, "relaxed_force_constant_N_per_m": 226, "ligand's_intrinsic_charge_e": -0.31}], "angles_degrees": {"C–Ta–Cl": [85, 88, 117], "Cl–Ta–Cl": [91, 92, 126, 173]}, "centre's_charge_e": {"intrinsic": 1.36, "Bader": 2.53}, "dipole_moment_D": 1.19, "highest_filled_level_eV": -8.91, "orbital_gap_eV": 5.65, "zero_point_energy_kJ_per_mol": 106.7, "entropy_at_298_K_J_per_mol_K": 419, "strongest_harmonic_infrared_bands_[cm⁻¹,km/mol]": [[367, 170], [398, 118], [541, 33], [725, 11], [1421, 11]], "atoms_Å": "Ta 0.000 0.000 0.000; C 0.467 -0.833 1.904; H -0.036 -0.238 2.672; H 1.544 -0.714 2.058; H 0.194 -1.880 2.005; Cl 1.642 -0.044 -1.572; Cl -0.744 -2.093 -0.633; Cl 0.816 1.976 0.882; Cl -2.075 0.890 -0.250"}}, {"species": "TaCl4", "name": "tantalum tetrachloride", "formula": "Cl4Ta", "spin": "doublet", "⟨S²⟩_in_ωB97M-V": 0.752, "starts_relaxed": {"by the learned potential": 16, "by DFT, until clearly higher": 5}, "in_PBE0-D3(BJ)": {"bonds_to_the_centre": [{"ligand": "Cl", "count": 4, "distances_Å": {"Ta–Cl": 2.266}, "bond_order": 1.06, "relaxed_force_constant_N_per_m": 278, "ligand's_intrinsic_charge_e": -0.29}], "angles_degrees": {"Cl–Ta–Cl": [103, 124]}, "centre's_charge_e": {"intrinsic": 1.15, "Bader": 2.23}, "centre's_intrinsic_spin_population": 0.91, "dipole_moment_D": 0.0, "highest_filled_level_eV": -5.84, "orbital_gap_eV": 2.72, "zero_point_energy_kJ_per_mol": 12.6, "entropy_at_298_K_J_per_mol_K": 382, "strongest_harmonic_infrared_bands_[cm⁻¹,km/mol]": [[107, 7], [392, 58], [406, 204]], "atoms_Å": "Ta 0.000 0.000 0.000; Cl 0.661 -1.938 -0.971; Cl 1.082 1.975 -0.246; Cl 0.254 -0.437 2.209; Cl -1.998 0.399 -0.992"}}, {"species": "Me", "name": "methyl radical", "formula": "CH3", "smiles": "[CH3]", "spin": "doublet", "⟨S²⟩_in_ωB97M-V": 0.753}], "run_times": ["search over shapes, conformers and spins, with the learned potential OrbMol-v2, 3 runs (4 to 9 atoms): 14 to 55 s each on 4 vCPUs (AMD EPYC, Intel Xeon).", "PBE0-D3(BJ) relaxations and vibrations, in the DFT code (9 atoms): 242 s on 8 vCPUs (AMD EPYC).", "single points in four functionals, with PBE0's charges and bond orders, in the DFT code (9 atoms): 118 s on 8 vCPUs (AMD EPYC).", "PBE0-D3(BJ) relaxations and vibrations, in the DFT code, 2 runs (4 to 5 atoms): 14 to 1,761 s each on 4 vCPUs (AMD EPYC, Intel Xeon).", "single points in four functionals, with PBE0's charges and bond orders, in the DFT code, 2 runs (4 to 5 atoms): 15 to 140 s each on 4 vCPUs (AMD EPYC).", "PBE0 single points without and with spin–orbit coupling, in the DFT code, 3 runs (4 to 9 atoms): 3 to 47 s each on 4 vCPUs (AMD EPYC).", "CCSD(T) in a triple-zeta basis, and MP2 in a quadruple-zeta one, in the DFT code, 2 runs (5 to 9 atoms): 106 to 214 s each on 16 vCPUs (AMD EPYC).", "CCSD(T) in a triple-zeta basis, and MP2 in a quadruple-zeta one, in the DFT code (4 atoms): 4 s on 4 vCPUs (AMD EPYC).", "PBE0-D3(BJ) single points of the two unrelaxed fragments, in the DFT code (5 atoms): 20 s on 4 vCPUs (AMD EPYC)."]}